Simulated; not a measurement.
{"formula": "Na2La2Ti3O10", "space_group": "I4/mmm", "property": "spin–orbit splittings at the band edges", "method": {"name": "r²SCAN with spin–orbit coupling", "program": "dft", "known_error": "In our tests on 11 semiconductors with no atom heavier than tellurium, r²SCAN's split-off energies were typically 5% under the measured ones (in Carrier and Wei, arXiv:cond-mat/0403409), while its gaps are usually too narrow, and its spin splittings have had only one test against measurement (Sakano et al., arXiv:1205.3005)."}, "notes": ["The bands, and so the gap, were made self-consistent with spin–orbit coupling, with no atom moved.", "The crystal has an inversion, which with time reversal keeps every level twofold, so no band's spins are split.", "Coordinates of k are in the reciprocal axes of the conventional cell.", "The remaining notes are on the crystal's structure and ground state.", "The gap in r²SCAN is typically 20 to 30% too narrow, by our tests."], "values": {"r²SCAN_gap_without_the_coupling_eV": 2.59, "r²SCAN_gap_with_the_coupling_eV": 2.59, "valence_top_at": "zone-boundary point k = (0.5, 0.5, 0)", "conduction_bottom_at": "near k = (0, 0, 0.29)", "valence_spin_splitting_meV": 0, "valence_spin_splitting_coefficient_α_eV_Å": 0, "conduction_spin_splitting_meV": 0, "conduction_spin_splitting_coefficient_α_eV_Å": 0}, "measured": ["Measured: band gap 3.5 eV (powder)."], "structure": {"cell": {"a": 3.843, "c": 28.59}, "sites": [["Na", "4e", 0, 0, 0.2886], ["La", "4e", 0, 0, 0.4246], ["Ti", "2a", 0, 0, 0], ["Ti", "4e", 0, 0, 0.1485], ["O", "4c", 0, 0.5, 0], ["O", "4e", 0, 0, 0.0674], ["O", "4e", 0, 0, 0.2092], ["O", "8g", 0, 0.5, 0.134]], "relaxed_in": "r²SCAN", "starting_structure": "a measured one from the Crystallography Open Database"}, "ground_state": {"method": "r²SCAN", "program": "dft", "energy_above_hull_meV_per_atom": 6, "magnetic_order": "none"}, "notes_on_the_results": {"notes": ["Without the coupling, neither edge is a threefold level that lies clear of the other bands, so no split-off energy is given."]}, "run_times": {"this_property": ["r²SCAN+SOC single point with band energies (17 atoms, 49 k-points, with a search for the band edges over many further k-points): 23 s on 16 vCPUs (AMD EPYC)."]}}